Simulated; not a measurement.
{"formula": "La3Mg3TlIn2", "space_group": "P-62m", "property": "orbital make-up of the electronic states", "method": {"name": "r²SCAN, with Löwdin's projections of the states", "program": "our DFT code", "known_error": "In our tests on 61 crystals, our DFT code and VASP agreed within 0.05 eV on a centre and 1 point on a share nine times in ten, but another choice of orbitals often changes a share by 10 to 60% of itself, and typically moves a centre by 0.1 eV, or by 0.3 for an early metal's d and 0.7 for a metal's p."}, "notes": ["Our DFT code projects the states on free atoms' orbitals, made orthogonal by Löwdin's method, and our own script averages over energy, so counts and shares are approximate.", "A shell's centre is the mean energy of the middle 80% of its filled states, over all its element's atoms, and its marks are the means around their 10% and 90% points. Its count includes its share of the bonds, so a formally empty shell has one too.", "Energies are from the Fermi level, and states are counted down to −12 eV, or −17 for La 5d, Tl 6s, Tl 6p, In 5s and In 5p. A shell may have gaps between its marks, so its centre is a mean and needn't be a level. Weight in a distant band can pull a mark far out, and the centre too.", "Densities of states are of both spins, and are converged to about 5%, except beside narrow peaks and in dips. Those at the Fermi level are averaged over about 0.1 eV, so beside a steep edge they take in its tail.", "The rest of the states lies in shells that aren't named, such as most elements' outer s, or in no orbital, as between the atoms. Most metals' empty p shells aren't projected on, so their neighbours' counts and shares take in part of that weight.", "The d shell of La is wide enough to take in part of the neighbours' states, so its weight in the filled states and at the Fermi level can be too high.", "The f shell of La is empty in the free atom, so its count is mixed in from other states, and its weight in the filled states and at the Fermi level depends much on the projection.", "These states are calculated without spin–orbit coupling, which would split In 5p and Tl 6p."], "values": {"filled_shells": {"La 5d": {"electrons_per_atom": 2.2, "centre_eV": -1.66, "lower_mark_eV": -5.1, "upper_mark_eV": -0.4}, "La 4f": {"electrons_per_atom": 0.1, "centre_eV": -1.03, "lower_mark_eV": -3.2, "upper_mark_eV": -0.3}, "Tl 6s": {"electrons_per_atom": 1.5, "centre_eV": -7.19, "lower_mark_eV": -7.8, "upper_mark_eV": -4.2}, "Tl 6p": {"electrons_per_atom": 3.2, "centre_eV": -1.91, "lower_mark_eV": -3.9, "upper_mark_eV": -0.7}, "In 5s": {"electrons_per_atom": 1.3, "centre_eV": -5.5, "lower_mark_eV": -6.1, "upper_mark_eV": -3.4}, "In 5p": {"electrons_per_atom": 2.8, "centre_eV": -1.38, "lower_mark_eV": -3.1, "upper_mark_eV": -0.4}}, "states_at_the_fermi_level_per_eV_per_atom": 0.13, "mean_states_per_eV_per_atom_in_ranges_from_the_fermi_level": {"−1.5 to 0 eV": 0.76, "−0.3 to 0 eV": 0.21, "0 to 0.3 eV": 0.33, "0 to 1.5 eV": 0.8}, "shares_at_the_fermi_level_percent": {"La 5d": 57, "In 5p": 21, "Tl 6p": 7, "La 4f": 6, "the rest": 10}, "states_at_the_fermi_level_per_eV_per_atom_of_its_element": {"La 5d": 0.22, "La 4f": 0.024, "Tl 6s": 0.001, "Tl 6p": 0.077, "In 5s": 0.001, "In 5p": 0.12}}, "structure": {"cell": {"a": 7.849, "c": 4.842}, "sites": [["La", "3f", 0.4253, 0, 0], ["Mg", "3g", 0.7581, 0, 0.5], ["Tl", "1a", 0, 0, 0], ["In", "2d", "1/3", "2/3", 0.5]], "relaxed_in": "r²SCAN", "starting_structure": "a calculated one from the Open Quantum Materials Database"}, "ground_state": {"method": "r²SCAN", "program": "our DFT code", "energy_above_hull_meV_per_atom": 1, "magnetic_order": "none"}, "notes_on_the_results": {"notes": ["Within 1.5 eV of the Fermi level the density of states, per eV and atom and averaged over about 0.1 eV, is highest (1.76) at the upper end of that range. Within 1.5 eV of the Fermi level it is lowest (0.10) at −0.05 eV."]}, "run_times": {"this_property": ["Our DFT code, r²SCAN single point with density of states (9 atoms, 288 k-points, 1,400-point k-mesh for the density of states): 36 s on 16 vCPUs (Intel Xeon)."]}}